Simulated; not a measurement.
{"formula": "Ni2IrPt", "space_group": "R-3m", "property": "magnetic ground state among collinear orders", "method": {"name": "r²SCAN", "program": "dft", "known_error": "On metals of V to Ni other than oxides and halides in our tests, it told rightly whether a magnet has a net moment or is an antiferromagnet in 82 of 96, made strong magnets' net moments 14% too large on average, and gave moments to 13 of 22 that have no magnetic order. Its competing phases and elements may have used any of our builds. Put on one zero, their energies agreed within 0.13 meV per atom in nine of ten, but about one magnetic run in fifty ended in another state."}, "notes": ["The moments are spins alone, and a site's is that within a sphere whose radius is about 0.4 of its atom's shortest bond.", "The values with spin–orbit coupling rest on a further run, with no atom moved and the spins started along c. All the others leave it out.", "Plain r²SCAN's moments in the antiferromagnetic metals that we tested were about right where the measured ones are large, but 1 to 2 μB too high where those are about 2 μB or less. Plain r²SCAN also gives moments, small or large, to many metals that have no magnetic order."], "caution": "Some of these results are doubtful; see the notes after them.", "values": {"magnetic_order": "antiferromagnetic", "kind_of_order_is_decided_in_this_method": true, "net_moment_μB_per_formula_unit": 0.0, "site_moments_μB": {"Ni": [0.84, -0.84], "Pt": [0.2, -0.2]}, "with_spin_orbit": {"sizes_of_spin_moments_μB": {"Ni": 0.83, "Pt": 0.18}}, "without_it_on_the_same_k_points": {"sizes_of_spin_moments_μB": {"Ni": 0.85, "Pt": 0.17}}, "list_of_orders": [{"order": "the ground state's order (spins opposed in none of the Ni–Ni pairs at 2.67 Å, all at 4.42 Å and none at 4.55 Å)", "energy_meV_per_magnetic_atom": -16.4}, {"order": "parallel spins (0.5 μB on Ir)", "energy_meV_per_magnetic_atom": 0}, {"order": "spins opposed in 2/3 of the Ni–Ni pairs at 2.67 Å, 1/3 at 4.42 Å and 1/3 at 4.55 Å", "energy_meV_per_magnetic_atom": 21}, {"order": "spins opposed in none of the Ni–Ni pairs at 2.67 Å, none at 4.42 Å and all at 4.55 Å (0.5 μB on Ir)", "energy_meV_per_magnetic_atom": 23}]}, "structure": {"cell": {"a": 2.679, "c": 25.097}, "sites": [["Ni", "6c", 0, 0, 0.2516], ["Ir", "3a", 0, 0, 0], ["Pt", "3b", 0, 0, 0.5]], "relaxed_in": "r²SCAN", "starting_structure": "a calculated one from the Alexandria database"}, "ground_state": {"method": "r²SCAN", "program": "dft", "energy_above_hull_meV_per_atom": 40}, "notes_on_the_results": {"notes": ["By their coarse meshes of k-points, the list's energies can be several meV off.", "Spins are parallel out to 2.68 Å, and opposed in all of the Ni–Ni pairs at 4.38 Å and in none at 4.54 Å. The spins form (001) layers 4.1 to 4.3 Å apart, two up and two down.", "This is the lowest state found from 12 collinear starts. The list's distances and energies, per Ni, are from rougher runs with fewer k-points, on the structure relaxed from parallel spins. With the two compared states relaxed and with the full k-points, this state lies 17.8 meV per Ni below parallel spins. The list leaves out further states, from +27 up."]}}